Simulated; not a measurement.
{"step": "HCOOH* → CHOH* + O*", "covered_by": "PF3*, 3 in the cell, or 2.9 a nm²", "face": "Ru(0001)", "about": "Part of a network of reactions for the thermal atomic layer deposition of Ru on itself. The slab was cut from the crystal at rev-vdW-DF2's lattice (a = 2.711, c = 4.276 Å), and is 6.4 Å thick, with its lowest 50% of atoms held. In rev-vdW-DF2's tests of this slab with Cl, CO and an adatom, a finer k-mesh than the energies' moved an energy of adsorption by up to 0.01 eV (0.5%), a wider cell (where the site was the same) by 0.01 eV (0.6%), and more held layers by 0.07 eV (3.3%), where the percentages are of those energies' mean size.", "method": "Plane-wave PAW DFT in our DFT code. rev-vdW-DF2 made the structures and vibrations, from starts that learned potentials proposed, and r²SCAN+rVV10, optB88-vdW and RPBE are single points on those structures. optB88-vdW is close kin to rev-vdW-DF2, so their agreement shows little. RPBE has no dispersion, so it binds large fragments too weakly, to the slab and to each other. A star marks what is adsorbed. Energies are electronic, with no zero-point energy unless they say so. PET-MAD ran with D3 dispersion. The slab is Ru64, with its lowest 32 atoms held, in a cell of 1.02 nm² by 22.5 Å, with a dipole correction. Its k-mesh is 2×2 shifted for structures and 3×3 shifted for energies, which are extrapolated from a Gaussian smearing of 0.2 eV. Each energy had a search for lower electronic states. rev-vdW-DF2's also tested for a magnet, and the other methods have spin only where it found one. In a bond or a structure the slab's atoms are marked (s) and the layer's (l), and z is from the slab's highest atom under the layer alone. Atoms count as bonded within 1.22 times the sum of their covalent radii plus 0.1 Å, and hollows of different stacking aren't told apart. Wavenumbers are with the slab held still, so by the reduced mass the stretch of a bond to one of its atoms is too low, by up to about half where that atom is much the lighter. The layer is held still too, so the stretch of a heavy atom's bond to one of its light atoms can be several times too low. The layer's copies are spectators, and whatever the equation names is added to them. Every structure has that same count, which stay whole on the slab but are arranged anew, and its energy is taken against the layer alone, as its own search arranged it, which needn't be the lowest way. What is added can squeeze the spectators into the rest of a small cell, which can cost more than on a wide face at this coverage. Only a metal atom that is added, bare or in a complex, may bond to spectators, and not if one of its ligands is their like. Any other bond to one counts as another species, and so as another step. Whether such a layer would form, or last at a process's temperature, isn't tested here. Each reactant and product is at its lowest found, in a cell of its own with the whole layer.", "the_layer_alone_in_rev-vdW-DF2": {"copies_by_their_bonds": {"P to 1 Ru": 3}}, "search": "The learned potential PET-MAD began 18 scans and 40 guesses with the bonds half made, tried tops in 64 further arrangements of the spectators, and refined the lowest. DFT tried 3 of its lowest paths, and a lower one may exist. Moves between sites, of the spectators too, are taken to be faster than the step.", "known_errors": ["Against 15 barriers of small molecules on Ru, Rh, Ir and NiAl, derived from measurements (three are those of functionals that match molecular beams, one of them RPBE), the mean absolute error was 0.41 eV (46% of the mean size) in rev-vdW-DF2, 0.50 (55%) in r²SCAN+rVV10, 0.35 (39%) in optB88-vdW and 0.16 (18%) in RPBE. On average rev-vdW-DF2 put the 7 from the gas 0.56 eV (77%) too low, the 5 splittings on the surface 0.29 eV (31%) too low and the 3 recombinations 0.28 eV (22%) too high. In rev-vdW-DF2, 29 differences between them of over 0.2 eV (0.87 on average) were 58% off, and 86% had the right sign. So rev-vdW-DF2 missed our pass mark (0.2 eV and 25%, with differences under 50% off and 85% right in sign). RPBE met it. Trends between faces are barely tested. No measured case had a halogen, a precursor or a large ligand, or was on Mo or a silicide.", "That check is of clean faces. Among spectators only two values were checked, water's binding among O on Ru and CO's barrier to burning among O on Rh (with 0.44 of a layer, against the measured 0.5), and the mean absolute error was 0.18 eV (20% of the mean size) in rev-vdW-DF2, 0.33 (37%) in r²SCAN+rVV10, 0.18 (21%) in optB88-vdW and 0.27 (30%) in RPBE. These are too few for a pass.", "A lower arrangement may exist. A fragment that is no step's reactant has seldom had such a start.", "Of 161 random states and tops on covered faces, a search twice as long from another seed found one lower by over 0.1 eV for 29 (18%), by 1.12 eV at most, and only a higher one for 25. It found one for 1 of the 2 that had none.", "In 14 random cases with no spin in the narrower cells, VASP's r²SCAN+rVV10 gave the saddles' heights over their two ends within 0.008 eV of this program's on average (1.0% of their mean size), and 0.04 eV at worst."], "outcome": "The top is a saddle that was converged on DFT's forces, with a negative curvature along its mode. DFT relaxations from its two sides gave the structures before and after it. Those could stop at 0.05 eV/Å, so either may be a shelf and no true minimum.", "top_above_the_reactants_eV": {"covered": {"rev-vdW-DF2": 0.77, "r²SCAN+rVV10": 0.77, "optB88-vdW": 0.82, "RPBE": 1.1, "range": "0.33 eV, 38% of their mean size (0.05 eV without RPBE)"}, "clean": {"rev-vdW-DF2": 0.59, "r²SCAN+rVV10": 0.55, "optB88-vdW": 0.63, "RPBE": 0.9}}, "top_above_the_free_molecule_eV": {"covered": {"rev-vdW-DF2": -0.18, "r²SCAN+rVV10": -0.36, "optB88-vdW": -0.19, "RPBE": 0.9, "range": "1.26 eV, 309% of their mean size (0.18 eV without RPBE)", "signs": "differ, but only by RPBE's"}, "clean": {"rev-vdW-DF2": -0.25, "r²SCAN+rVV10": -0.47, "optB88-vdW": -0.23, "RPBE": 0.72}}, "top_above_the_products_eV": {"covered": {"rev-vdW-DF2": 1.26, "r²SCAN+rVV10": 1.34, "optB88-vdW": 1.24, "RPBE": 1.03, "range": "0.31 eV, 25% of their mean size (0.10 eV without RPBE)"}}, "reaction_energy_eV": {"covered": {"rev-vdW-DF2": -0.48, "r²SCAN+rVV10": -0.57, "optB88-vdW": -0.41, "RPBE": 0.07, "range": "0.64 eV, 167% of their mean size (0.16 eV without RPBE)", "signs": "differ, but only by RPBE's"}}, "rise_of_the_top_from_the_clean_face_eV": {"rev-vdW-DF2": 0.07, "r²SCAN+rVV10": 0.1, "optB88-vdW": 0.04, "RPBE": 0.18, "range": "0.14 eV, of values near zero (0.06 eV without RPBE)", "signs": "agree"}, "rates": {"about": "By transition-state theory, at kT/h over the highest in free energy of the top and the two sides, with no tunnelling, diffusion or count of equivalent paths. Where two fragments meet, a constant is per site, and is to be multiplied by both coverages. The adsorbate's atoms vibrate harmonically on a rigid slab, with imaginary modes and those under 50 cm⁻¹ raised to that, which understates the entropy of what is loosely bound. They leave out the layer's own vibrations and the entropy of its arrangements.", "°C": [200, 300, 400], "forward": {"rev-vdW-DF2_zero_point_change_to_the_top_eV": -0.04, "rev-vdW-DF2_prefactor_over_the_top_at_300_°C_per_s": "9.6e+11", "log10_rate_constant_per_s": {"rev-vdW-DF2": [4.1, 5.5, 6.5], "r²SCAN+rVV10": [4.2, 5.5, 6.5], "optB88-vdW": [3.6, 5.1, 6.2], "RPBE": [0.7, 2.7, 4.1], "range": [3.5, 2.8, 2.4], "range_without_RPBE": [0.6, 0.4, 0.3]}}, "backward": {"rev-vdW-DF2_zero_point_change_to_the_top_eV": 0.01, "rev-vdW-DF2_prefactor_over_the_top_at_300_°C_per_s": "2.1e+13", "log10_rate_constant_per_s": {"rev-vdW-DF2": [-0.2, 2.2, 3.9], "r²SCAN+rVV10": [-1.1, 1.4, 3.2], "optB88-vdW": [0.0, 2.4, 4.0], "RPBE": [2.2, 4.2, 5.5], "range": [3.3, 2.8, 2.3], "range_without_RPBE": [1.1, 1.0, 0.8]}}, "from_the_gas": {"about": "Of an ideal gas that is trapped at every collision, and then either leaves or takes this step, on 15 sites a nm². It assumes a free way to where the path begins, which may be a ready hole in the layer, so the real chance may be orders of magnitude lower.", "collisions_per_site_and_s_at_10_Pa": [12000.0, 11000.0, 10000.0], "log10_chance_per_collision_if_the_way_in_is_free": {"rev-vdW-DF2": [-2.8, -3.0, -3.2], "r²SCAN+rVV10": [-0.9, -1.4, -1.8], "optB88-vdW": [-2.7, -2.9, -3.1], "RPBE": [-14.3, -12.5, -11.3], "range": [13.4, 11.1, 9.5], "range_without_RPBE": [1.9, 1.6, 1.4]}}}, "in_rev-vdW-DF2": {"apart": {"HCOOH*": "O to 1 Ru", "CHOH*": "C to 2 Ru; O to 1 Ru", "O*": "O to 3 Ru"}, "along_the_path": {"before": {"eV_against_the_top_on_the_structures_mesh": -0.63, "parting_O1–C2_Å": 1.23, "bonded": "O to 1 Ru"}, "top": {"eV_against_the_top_on_the_structures_mesh": 0.0, "parting_O1–C2_Å": 1.76, "bonded": "O to 3 Ru; C to 1 Ru"}, "after": {"eV_against_the_top_on_the_structures_mesh": -1.0, "parting_O1–C2_Å": 2.86, "bonded": "O to 3 Ru; C to 3 Ru; H to 1 Ru"}}, "at_the_top": {"bonds_to_the_slab_Å": {"O1–Ru(s)": [2.08, 2.08, 2.12], "C2–Ru(s)": [2.04]}, "own_bonds_Å": {"O1–C2": 1.76, "C2–H3": 1.1, "C2–O4": 1.32, "O4–H5": 0.99}, "bader_charge_e": -0.57, "bader_charges_e": {"O1": -0.83, "C2": 0.68, "H3": 0.11, "O4": -1.07, "H5": 0.55}, "work_function_eV": {"the_layer_alone": 5.68, "with_it": 5.54}, "wavenumbers_cm-1": "311i 91 144 249 276 360 446 529 611 995 1161 1254 1345 3035 3326", "to_the_nearest_spectators_Å": ["H3–F(l) 2.54", "O4–F(l) 3.00", "H5–F(l) 3.09"], "structure_Å": "O1 0.00 0.00 1.30; C2 1.43 -0.70 2.04; H3 1.77 0.19 2.59; O4 1.17 -1.69 2.87; H5 1.03 -2.53 2.36; Ru(s) 1.47 -0.83 0.01; Ru(s) 0.08 1.56 -0.07; Ru(s) -1.34 -0.82 -0.07; F(l) 4.10 1.12 2.96; F(l) -1.75 -2.37 3.07; F(l) 3.38 -4.43 3.02"}}, "doubts": ["The barrier to getting through the layer from the gas has no estimate here, and may be what limits this step.", "Some of these results are doubtful; see the notes after them."], "notes_on_the_results": {"doubts": ["In rev-vdW-DF2 1 of 5 starts of CHOH* didn't stay as they were. The lowest of those became COH* + H*, 0.89 eV below the given state, which may be short-lived."]}, "run_times": ["a search for a fragment's layers with the learned potential PET-MAD (96 atoms): 1,696 s on 16 vCPUs (AMD EPYC).", "anneals by molecular dynamics, and relaxations with a learned potential, and not DFT (76 atoms): 89 s on one shared H100.", "relaxations with a learned potential, and not DFT (76 atoms): 2 s on one shared H100.", "rev-vdW-DF2 relaxation of a slab in our DFT code, 4 runs (76 atoms): 71 to 138 s each on 16 vCPUs (AMD EPYC).", "rev-vdW-DF2 single point on a slab in our DFT code, with a search for lower electronic states, 3 runs (76 to 81 atoms): 54 to 314 s each on 16 vCPUs (AMD EPYC, Intel Xeon).", "a search for a fragment's poses with the learned potential PET-MAD (69 atoms): 489 s on 16 vCPUs (AMD EPYC).", "a search for a step's saddles with the learned potential PET-MAD, 2 runs (69 to 81 atoms): 1,108 to 1,498 s each on 16 vCPUs (AMD EPYC, Intel Xeon).", "a search for a fragment's poses among spectators with the learned potential PET-MAD (81 atoms): 354 s on 16 vCPUs (AMD EPYC).", "rev-vdW-DF2 search for a saddle and its ends in our DFT code, with the learned potential PET-MAD choosing the steps (81 atoms): 953 s on 16 vCPUs (AMD EPYC).", "r²SCAN+rVV10 single point on a slab in our DFT code, with a search for lower electronic states, 2 runs (76 to 81 atoms): 126 to 148 s each on 16 vCPUs (AMD EPYC).", "optB88-vdW single point on a slab in our DFT code, with a search for lower electronic states, 2 runs (76 to 81 atoms): 46 to 47 s each on 16 vCPUs (AMD EPYC).", "RPBE single point on a slab in our DFT code, with a search for lower electronic states, 2 runs (76 to 81 atoms): 32 to 40 s each on 16 vCPUs (AMD EPYC).", "rev-vdW-DF2 force constants of an adsorbate by finite differences in our DFT code (81 atoms): 1,605 s on 16 vCPUs (Intel Xeon)."]}